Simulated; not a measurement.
{"formula": "LaAuN", "space_group": "I4/mmm", "property": "band gap under pressure", "method": {"name": "r²SCAN, from cells of slightly less and more volume with the shape and atoms relaxed, at 0 K", "program": "dft", "known_error": "In our tests of r²SCAN on nine mostly stiff crystals without moments, the gap's dE/d ln V was on average 1.0 eV from the measured one and its dE/dP 7 meV per GPa, though a soft crystal's error per GPa can be many times that."}, "notes": ["The slopes leave out spin–orbit coupling, which can change them."], "caution": "Some of these results are doubtful; see the notes after them.", "structure": {"cell": {"a": 3.723, "c": 18.014}, "sites": [["La", "4e", 0, 0, 0.1767], ["Au", "4e", 0, 0, 0.4298], ["N", "4e", 0, 0, 0.3072]], "relaxed_in": "r²SCAN", "starting_structure": "a calculated one from the Alexandria database"}, "values": {"gap_slope_with_pressure_meV_per_GPa": -13.9, "gap_slope_with_log_volume_eV": 1.23, "least_direct_gap_slope_with_log_volume_eV": 0.68, "hydrostatic_bulk_modulus_GPa": 88.2}, "ground_state": {"method": "r²SCAN", "program": "dft", "energy_above_hull_meV_per_atom": 42, "band_gap_eV": 0.43, "band_gap_with_spin_orbit_eV": 0.49, "magnetic_order": "none"}, "notes_on_the_results": {"notes": ["With 2% less and more volume (steps of 0.02 in ln V), and the shape and atoms relaxed, the pressure changes by +1.85 and −1.68 GPa, which is a bulk modulus of 88.2 GPa. Each 1% of volume changes a by 0.43% and c by 0.15%.", "The r²SCAN gap changes by −27 meV when squeezed and by +23 meV when stretched, so dE/d ln V is 1.23 eV and dE/dP is −13.9 meV per GPa.", "The least direct gap changes by −12 meV when squeezed and by +16 meV when stretched, so its dE/d ln V is 0.68 eV and its dE/dP is −7.8 meV per GPa.", "A slope of under 1 eV in the volume is within the method's error, so even its sign is unsure.", "The remaining notes are on the crystal's structure and ground state.", "In r²SCAN, a gap as narrow as this crystal's is often half the real one, or less."]}, "run_times": {"this_property": ["r²SCAN relaxation in a fixed cell, 5 runs (6 atoms, 288 k-points): from 13 s (2 steps) to 25 s (3 steps) on 4 vCPUs (Intel Xeon), summing to 94 s.", "r²SCAN single point with band energies, 3 runs (6 atoms, 243 k-points, bands at 31 k-points): 14 to 15 s each on 4 vCPUs (Intel Xeon), summing to 44 s.", "Together these used 9.2 vCPU-minutes."]}}